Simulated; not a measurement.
{"formula": "C16H8Cl2N2O2S2", "space_group": "P-1", "property": "band gap", "method": {"name": "HSE06, without phonons or spin–orbit coupling, but for the values that name the coupling", "program": "dft", "known_error": ""}, "notes": ["Coordinates of k are in the reciprocal axes of the conventional cell."], "values": {"band_gap_eV": 1.77, "gap_type": "direct", "valence_top_at": "zone-boundary point k = (0.5, −0.5, 0)", "conduction_bottom_at": "zone-boundary point k = (0.5, −0.5, 0)", "least_direct_gap_eV": 1.77, "band_gap_with_spin_orbit_eV": 1.77}, "structure": {"cell": {"a": 4.553, "b": 7.791, "c": 10.322, "alpha": 92.57, "beta": 100.22, "gamma": 94.64}, "sites": [["C", "2i", 0.0189, 0.036, 0.2456], ["C", "2i", 0.072, 0.6288, 0.6754], ["C", "2i", 0.0968, 0.3441, 0.2262], ["C", "2i", 0.1409, 0.1761, 0.1869], ["C", "2i", 0.1437, 0.9376, 0.6552], ["C", "2i", 0.1856, 0.7694, 0.6164], ["C", "2i", 0.4289, 0.4461, 0.039], ["C", "2i", 0.4441, 0.2596, 0.0207], ["H", "2i", 0.0564, 0.9063, 0.2137], ["H", "2i", 0.109, 0.4991, 0.6439], ["H", "2i", 0.2368, 0.045, 0.6082], ["H", "2i", 0.3456, 0.0185, 0.0725], ["O", "2i", 0.4122, 0.797, 0.0617], ["N", "2i", 0.3069, 0.1454, 0.09], ["S", "2i", 0.2451, 0.5295, 0.1618], ["Cl", "2i", 0.3776, 0.7338, 0.488]], "relaxed_in": "r²SCAN+rVV10", "starting_structure": "a measured one from the Crystallography Open Database"}, "ground_state": {"method": "r²SCAN+rVV10", "program": "dft", "energy_above_hull_meV_per_atom": 279, "band_gap_eV": 1.22, "magnetic_order": "none"}, "notes_on_the_results": {"notes": ["Spin–orbit coupling doesn't change the gap in r²SCAN on this structure, and so is taken not to change HSE06's."]}, "run_times": {"this_property": ["HSE06 single point with band energies (32 atoms, 54 k-points, bands at 5 k-points): 23 s on 32 vCPUs (AMD EPYC).", "r²SCAN single point, 2 runs (32 atoms): 7 s (30 k-points) and 12 s (120 k-points) on 16 vCPUs (AMD EPYC).", "r²SCAN single point with band energies, 3 runs (32 atoms, 30 k-points): from 8 s (bands at 24 k-points) to 14 s (bands at 131 k-points) on 16 vCPUs (AMD EPYC), summing to 32 s.", "r²SCAN+SOC single point with band energies (32 atoms, 30 k-points, with a search for the band edges over many further k-points): 18 s on 16 vCPUs (AMD EPYC).", "Together these used 31 vCPU-minutes.", "Of these, the runs added for a study of the band edges with spin–orbit coupling (methods run: r²SCAN, r²SCAN+SOC) used 18 vCPU-minutes.", "A calculation may also rest on runs that weren't added for it."]}}